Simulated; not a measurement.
{"formula": "Tl2InSbBr6", "space_group": "R3", "property": "refractive index and optical absorption", "method": {"name": "r²SCAN+rVV10 by independent particles, moved to HSE06's gap, without excitons, local fields, phonons or spin–orbit coupling", "program": "dft", "known_error": "In our tests on 54 crystals with direct gaps over 1.2 eV, it missed the refractive index measured below the gap by 3% on average, while Abbe numbers were about a quarter too high, and absorption near the edge was often only half the measured."}, "notes": ["The onsets share the error of HSE06's gap. In our tests on ten halides of Tl or Pb, HSE06 without spin–orbit coupling missed the measured gap by 0.3 eV on average, either way.", "In our tests on five halides of Tl or Pb, HSE06's gap with the coupling was 0.4 to 1.0 eV narrower than the measured one.", "The remaining notes are on the crystal's structure and ground state.", "Without spin–orbit coupling, the gap in r²SCAN+rVV10 of a halide of Tl or Pb is typically about 10% too narrow.", "With spin–orbit coupling a gap in r²SCAN+rVV10 is usually too narrow, so it needn't be nearer the real one than the gap without."], "caution": "Some of these results are doubtful; see the notes after them.", "structure": {"cell": {"a": 8.378, "c": 16.872}, "sites": [["Tl", "3a", 0, 0, 0], ["Tl", "3a", 0, 0, 0.4676], ["In", "3a", 0, 0, 0.2454], ["Sb", "3a", 0, 0, 0.7245], ["Br", "9b", -0.01, 0.3923, 0.4716], ["Br", "9b", 0.0876, 0.685, 0.294]], "relaxed_in": "r²SCAN+rVV10", "starting_structure": "a calculated one from the Alexandria database"}, "values": {"refractive_index_at_long_wavelengths": 2.39, "electronic_permittivity": 5.73, "refractive_index_at_589_nm": 2.71, "refractive_index_at_589_nm_by_polarisation": {"across c": 2.74, "along c": 2.65}, "birefringence_at_long_wavelengths": 0.073, "birefringence_at_589_nm": 0.088, "abbe_number": null, "onset_of_direct_absorption_at_1_per_μm_eV": 2.46, "onset_above_band_gap_eV": 0.14, "onset_of_direct_absorption_at_10_per_μm_eV": 2.7, "direct_absorption_at_589_nm_per_μm": 0, "efficiency_of_an_ideal_solar_cell_0.5_μm_thick_by_direct_absorption_percent": 12.3}, "ground_state": {"method": "r²SCAN+rVV10", "program": "dft", "energy_above_hull_meV_per_atom": 123, "magnetic_order": "none"}, "notes_on_the_results": {"notes": ["Every transition is moved up by 0.35 eV, which makes the least direct gap 2.46 eV, as in HSE06. The band gap in HSE06 is 2.33 eV, and without phonons nothing is absorbed between the two.", "The transition across r²SCAN+rVV10's least direct gap, at Γ, is allowed: its Kane energy 2|p|²/m is 2.63 eV, as a mean over polarisations (3.9 across c and 0.00 along c). That is summed over the 2 transitions within about 0.03 eV of the lowest.", "The polarisations' onsets lie close together: their spread, from where one reaches 1 per μm to where all do, is 0.02 eV.", "Up to 9 eV, the mean ε₂, smoothed by 0.1 eV, has peaks of 6.9 at 2.9 eV, 6.7 at 5.2 eV and 7.7 at 5.8 eV.", "The mean index rises by 0.5433 from 656 to 486 nm, for an Abbe number of 3.1, which doesn't count, since the crystal absorbs at or near those wavelengths.", "Sunlight (AM1.5G) offers 8.6 mA/cm² above the band gap of 2.33 eV, of which a film 500 nm thick on a mirror, with no reflection at its front, absorbs 6.6 by direct transitions. With only the radiative loss of a perfect absorber with that gap, a film's efficiency would be 12.3%.", "Spin–orbit coupling, which is left out, narrows the least direct gap by 0.33 eV, and may move the onsets by as much. A solar cell's efficiency could be far from this one.", "The remaining notes are on the crystal's structure and ground state.", "The crystal's relaxation moved far from the starting structure."]}, "run_times": {"this_property": ["HSE06 single point with band energies (10 atoms, 3×3×3 k-mesh, bands at 6 k-points): 32 s on 16 vCPUs (Intel Xeon).", "r²SCAN+rVV10 single point with independent-particle optics (10 atoms, 4×4×4 k-mesh, 107 bands, k·p interpolation between the k-points): 2.0 min on 4 vCPUs (Intel Xeon).", "r²SCAN+rVV10 single point with independent-particle optics (10 atoms, 4×4×4 k-mesh, 1 k-point for the optics, 21 empty bands): 84 s on 4 vCPUs (Intel Xeon).", "Together these used 22 vCPU-minutes."]}}